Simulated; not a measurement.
{"film": "amorphous In–Ga–Zn oxide (In:Ga:Zn = 5:1:3)", "defect": "an added O₂ molecule", "series": "O₂ molecules in amorphous In–Ga–Zn oxide (In:Ga:Zn = 5:1:3), from site to site", "method": "Plane-wave PAW DFT in our DFT code, at the one k-point (¼, ¼, ¼) and at the film's own fixed lattice. r²SCAN found the structures, with the middle of a smooth cutoff at 330 eV in the searches and then at 540 eV. HSE06, DD-PBE0 and HISS are single points at those structures, at 510 eV. DD-PBE0 has 1/ε∞ = 0.255 of exact exchange, by the film's calculated ε∞, and HISS is a double range-separated hybrid. An even number of electrons was relaxed without spin, and then tested for a lower magnetic state in r²SCAN, but not in the hybrids. \"HSE06, relaxed\" is no single point, but has each structure converged again in HSE06. At each charge DFT relaxed starting structures about the site. Where a first round of those gave a form of the wanted sort, with an even number of electrons, a learned potential proposed more. The lowest form of that sort was taken, which needn't be the lowest in the cell. Where hops were searched, it then settled, step by step, into any lower minimum that it reaches with its charge kept, either over less than 0.2 eV or, if that minimum is no hop away, by a way no higher than its lowest hop. The film wasn't annealed about it. The two added O stay bonded: as a molecule at 0, a superoxide at −1 and a peroxide at −2. Unlike other even forms, the molecule was relaxed with spin, as a triplet, and has to keep at least 1.4 of its spin of 2 on its own atoms. Two separate added O may lie lower, and so may the charge −4, as two oxide ions. The first starts lay within about 3.5 Å of the chosen O, and were followed wherever they relaxed to. No dispersion correction was added, which would lower a molecule's energy in the film. Its turning and rattling are treated as harmonic vibrations, which is crude in a wide void. A formation energy has the Fermi level at the same method's conduction edge, counts O from ½O₂ at rest, and has Kumagai and Oba's correction for a charge's images. A level (q/q′) is the Fermi level at which those charges' lowest forms tie. Unless they say otherwise, levels are counted from the same method's conduction edge in the perfect cell, with its atoms at rest, so a positive one is in the band. The valence edge is that cell's highest filled level, and a level under it means that the holes would rather be in the band. Two charges' forms may lie at different places, and what is calculated from both then includes the energy of that move. The edges are from a 2×2×2 mesh through Γ. Electrons that spread over more than a quarter of the atoms are the band's, and give no value. Atoms' charges and spins, lengths and harmonic wavenumbers are r²SCAN's, the last with all but the defect's own atoms held. A free energy adds the ideal gases, those atoms' modes and an O₂'s spin states, less the chosen O's three modes for each O of the film that those atoms include or replace, and no other change in the film's vibrations or edges. To see whether the glass itself had relaxed, each of r²SCAN's forms was undone and relaxed, which can miss a gain. A form one hop away wasn't, and may include one. It's the end of a hop that was recorded, and others may end lower. In, Ga and Zn count as bonded to O, F or N within 2.65, 2.35 and 2.5 Å, and to Cl within 0.35 more. Two anions are bonded within 2.1 Å, or 2.3 with Cl. A metal's count of O leaves out an added O₂. Its bond to O is broken or made if it passes that length by 0.15 Å on both sides. Coordinates are in Å from the middle of the defect's anions, or from the O that has most of a lone hole, as are a form's distances to the chosen site and to other forms. The film's change leaves out any atom that is added or taken out, with its bonds.", "film's_making": "The film is modelled by 6 cubic, periodic and stoichiometric cells of 168 atoms, with no surface and no hydrogen of their own. A learned potential cooled each from a melt, at 10 K/ps from 1,900 to 700 K, at no pressure. 2 more of this film's cells were dropped for beginning to crystallise. r²SCAN relaxed the cells to zero pressure, though a cube keeps a shear stress of about 1 GPa, and aged them: it put a vacancy (neutral, and +2) or a proton at each O, or a hydride beside each metal atom, relaxed, undid that and relaxed again, and kept any form that was over 0.04 eV lower with no O–O or metal–metal bond. A wider search can still find lower ones. A sputtered or ALD film isn't made so, and its structure may differ.", "known_errors": "At 30 sites of ten such defects in three compositions, r²SCAN's search was repeated with up to twice the starts and other random shakes. Of their 55 forms, 51 kept their energy within 0.05 eV. The other four differed by 0.3 to 0.5 eV (20 to 35% of r²SCAN's mean gap), two each way, so a search can miss a lower form. In cells four times as large, relaxed again in r²SCAN at the lower cutoff and with no new search, 55 formation energies moved by 0.13 eV, and 39 levels by 0.12 (root mean squares; both about 9% of that gap). Those of charged added O, of two holes and of two trapped electrons moved by up to 0.5. At the same structures, 16 r²SCAN levels differed in VASP by 0.04 eV, and 47 formation energies by 0.08 (root mean squares; 3 and 6% of that gap). From each method's conduction edge, 27 two-electron levels of added O, and of N, F or Cl in an O's place, lay on average 0.60 eV higher in r²SCAN than in the RPA with G₀W₀'s edge, and 0.42 higher in HSE06 (20 and 14% of G₀W₀'s gap). DD-PBE0's and HISS's differed from the RPA's by 2 and 4% of it (root mean squares).", "lab_check": "No energy or level of this defect in an amorphous film was compared with a measurement, so those and their trends with composition are unchecked. We found no sound measured energy of a peroxide of In, Ga or Zn. In crystals, the enthalpies of making Li₂O₂, SrO₂ and BaO₂ from their metals' oxides and O₂ were compared with measured ones, at 298 K and with r²SCAN's harmonic modes. HSE06's were too high by 0.29 eV for each added O (a root mean square; 49% of their size), which misses our bar of 0.2 eV, DD-PBE0's by 49%, HISS's by 41% and r²SCAN's by 27%. HSE06's changes between metals were off by 17% of the measured changes, within our bar of 50%. HSE06's gap of amorphous InGaZnO₄ is 21% under measured ones, and DD-PBE0's and HISS's are 8 to 9% over.", "cell": {"atoms": "In40 Ga8 Zn24 O96", "side_Å": 13.02, "film's_density_g/cm³": 6.31}, "site": "cell 4, site 127, an O that was chosen beside its cell's widest void", "cell's_gap_eV": {"r²SCAN": 1.19, "HSE06": 2.26, "DD-PBE0": 3.0, "HISS": 3.17, "HSE06, relaxed": 2.32}, "calculated_static_permittivity_in_the_correction": 14.3, "charges": [{"charge": "0", "starting_structures": "28, of which 1 shared their charge with a band, or had another spin on the molecule", "it_is": "a triplet O₂ molecule", "bonds": ["O–O at 1.213 Å"], "its_anions": [{"atom": "O", "its_metals_(and_how_many_O_each_has)": "none", "Bader_charge_e": -0.05, "spin": 0.94}, {"atom": "O", "its_metals_(and_how_many_O_each_has)": "none", "Bader_charge_e": -0.08, "spin": 0.9}], "from_the_chosen_site_Å": 2.49, "film's_change": {"furthest_move": "O by 0.39 Å"}, "its_own_atoms'_wavenumbers_cm⁻¹": [1524, 204, 198, 124, 88, 76], "formation_energy_eV": {"r²SCAN": 0.42, "HSE06": 0.83, "DD-PBE0": 0.82, "HISS": 0.75, "HSE06, relaxed": 0.82}, "to_add_for_a_free_energy_eV": {"against": "0.2 bar of O₂", "100 °C": 0.6, "250 °C": 0.82}}, {"charge": "−1", "starting_structures": "14", "it_is": "a superoxide ion", "bonds": ["O–O at 1.322 Å"], "its_anions": [{"atom": "O", "its_metals_(and_how_many_O_each_has)": "Zn at 2.15 Å (3 O), In at 2.43 Å (5 O)", "Bader_charge_e": -0.44, "spin": 0.43}, {"atom": "O", "its_metals_(and_how_many_O_each_has)": "In at 2.50 Å (5 O)", "Bader_charge_e": -0.35, "spin": 0.51}], "from_the_chosen_site_Å": 2.49, "film's_change": {"furthest_move": "O by 0.80 Å", "move_over_0.5_Å": "1 O and 2 Zn", "bonds_broken": "2 Zn–O", "bonds_made": "1 Zn–O"}, "its_own_atoms'_wavenumbers_cm⁻¹": [1184, 394, 235, 196, 177, 112], "highest_filled_Kohn–Sham_level,_where_it's_over_the_valence_edge_and_lies_at_the_defect,_from_the_conduction_edge_eV": {"r²SCAN": -0.57, "HSE06": -1.72, "DD-PBE0": -2.47, "HISS": -2.77, "HSE06, relaxed": -1.57}, "formation_energy_eV": {"r²SCAN": 0.24, "HSE06": 0.43, "DD-PBE0": 0.09, "HISS": -0.1, "HSE06, relaxed": 0.38}, "of_which_the_images'_correction_in_r²SCAN_eV": 0.07, "to_add_for_a_free_energy_eV": {"against": "0.2 bar of O₂", "100 °C": 0.68}}, {"charge": "−2", "starting_structures": "49", "it_is": "a peroxide ion", "bonds": ["O–O at 1.486 Å"], "its_anions": [{"atom": "O", "its_metals_(and_how_many_O_each_has)": "In at 2.29 Å (5 O), Ga at 2.32 Å (4 O), In at 2.52 Å (5 O)", "Bader_charge_e": -0.73}, {"atom": "O", "its_metals_(and_how_many_O_each_has)": "Zn at 2.13 Å (3 O), In at 2.19 Å (5 O)", "Bader_charge_e": -0.67}], "from_the_chosen_site_Å": 2.6, "film's_change": {"furthest_move": "Zn by 0.98 Å", "move_over_0.5_Å": "2 Zn, 2 O and 1 In", "bonds_broken": "2 In–O and 3 Zn–O", "bonds_made": "1 In–O and 4 Zn–O"}, "its_own_atoms'_wavenumbers_cm⁻¹": [844, 443, 368, 337, 278, 251], "highest_filled_Kohn–Sham_level,_where_it's_over_the_valence_edge_and_lies_at_the_defect,_from_the_conduction_edge_eV": {"r²SCAN": -0.66, "HSE06": -1.75, "DD-PBE0": -2.49, "HSE06, relaxed": -1.64}, "formation_energy_eV": {"r²SCAN": 0.35, "HSE06": 0.55, "DD-PBE0": -0.11, "HISS": -0.27, "HSE06, relaxed": 0.45}, "of_which_the_images'_correction_in_r²SCAN_eV": 0.34, "to_add_for_a_free_energy_eV": {"against": "0.2 bar of O₂", "100 °C": 0.76}}], "between_the_charges'_forms_in_r²SCAN_Å": {"0 and −1": 0.3, "0 and −2": 1.7, "−1 and −2": 1.6}, "levels_from_the_conduction_edge_eV": {"(0/−2)": {"r²SCAN": -0.04, "HSE06": -0.14, "DD-PBE0": -0.47, "HISS": -0.51, "HSE06, relaxed": -0.18}, "(0/−1)": {"r²SCAN": -0.19, "HSE06": -0.4, "DD-PBE0": -0.73, "HISS": -0.85, "HSE06, relaxed": -0.44}, "(−1/−2)": {"r²SCAN": 0.11, "HSE06": 0.12, "DD-PBE0": -0.2, "HISS": -0.17, "HSE06, relaxed": 0.07}}, "correlation_energy_U,_the_second_electron's_level_less_the_first's_eV": {"r²SCAN": 0.3, "HSE06": 0.52, "DD-PBE0": 0.53, "HISS": 0.68, "HSE06, relaxed": 0.51}, "stablest_of_these_charges_at_the_conduction_edge,_before_any_hop": {"r²SCAN": "−1", "HSE06": "−1", "DD-PBE0": "−2", "HISS": "−2", "HSE06, relaxed": "−1"}, "those_methods_agree_on_it": false, "notes": ["At charge −2, the film doesn't go back once the defect is undone, but in r²SCAN stays 0.10 eV over where it began."], "note_on_the_runs": "A run of rough relaxations has up to four, with the time of all and the steps of the longest.", "run_times": ["rough r²SCAN relaxations of a search, in our DFT code, 7 runs (170 atoms): 818 to 2,148 s each on 8 vCPUs (AMD EPYC, Intel Xeon).", "rough r²SCAN relaxations of a search, in our DFT code, 31 runs (168 to 170 atoms): 74 to 2,211 s each on 4 vCPUs (AMD EPYC, Intel Xeon).", "relaxations with a learned potential, and not DFT, 2 runs (170 atoms): 8 to 9 s each on one shared H100.", "r²SCAN relaxation and single point, in our DFT code (170 atoms): 280 s on 16 vCPUs (AMD EPYC).", "single points in HSE06, DD-PBE0, HISS, with the search for lower states, in our DFT code, 3 runs (170 atoms): 58 to 190 s each on one H100.", "HSE06 relaxation and single point, in our DFT code, 3 runs (170 atoms): 43 to 77 s each on one H100.", "r²SCAN force constants by finite differences, in our DFT code, 4 runs (168 to 170 atoms): 373 to 1,863 s each on 8 vCPUs (AMD EPYC, Intel Xeon).", "r²SCAN relaxation and single point, in our DFT code, 3 runs (168 to 170 atoms): 207 to 947 s each on 8 vCPUs (AMD EPYC, Intel Xeon).", "the molecule O₂ in each method, in our DFT code (2 atoms): 43 s on one H200.", "rough r²SCAN relaxations of a search, in our DFT code (168 atoms): 12 s on one H200.", "r²SCAN relaxation and single point, in our DFT code (168 atoms): 15 s on one H200.", "single points in HSE06, DD-PBE0, HISS, with the search for lower states, in our DFT code (168 atoms): 44 s on one H200.", "HSE06 relaxation and single point, in our DFT code (168 atoms): 25 s on one H200.", "single points in r²SCAN, HSE06, DD-PBE0, HISS, with the search for lower states, in our DFT code (168 atoms): 146 s on one H200.", "single points in HSE06, with the search for lower states, in our DFT code (168 atoms): 41 s on one H200."]}